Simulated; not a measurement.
{"formula": "Mg4Pd2In3", "space_group": "C2/m", "property": "Bader charges", "method": {"name": "r²SCAN, with Bader's analysis of the density", "program": "our DFT code", "known_error": "In our tests on over 100 crystals, our DFT code's and VASP's mean charges of an element differed by 0.01 e in the median, and by about 0.3 e at most, in perchlorates, where our DFT code's match a calculation with all the electrons."}, "notes": ["Sites are numbered by element in the order of the structure's list, and are given only where an element's atoms differ by 0.05 e or more.", "A Bader charge is not an oxidation state: in a salt it's usually smaller, and in an alloy it also counts how the atoms share the space.", "Our own script averages the atoms' charges, and gives any maximum of the density on a bond between two like atoms of a non-metal or metalloid to those atoms.", "Electrons between the atoms, as in an electride, count as an atom's unless the density has a maximum there."], "values": {"mean_charges_e": {"Mg": 1.51, "Pd": -1.88, "In": -0.76}, "charges_of_unlike_sites_e": {"In1": -0.17, "In2": -1.06}, "mean_basin_volumes_Å3": {"Mg": 7.1, "Pd": 30.2, "In": 30.8}}, "structure": {"cell": {"a": 13.978, "b": 4.596, "c": 5.718, "beta": 99.91}, "sites": [["Mg", "4i", 0.2151, 0, 0.1761], ["Mg", "4i", 0.4134, 0, 0.6379], ["Pd", "4i", 0.4011, 0, 0.1075], ["In", "2a", 0, 0, 0], ["In", "4i", 0.1506, 0, 0.657]], "relaxed_in": "r²SCAN", "starting_structure": "a calculated one from the Alexandria database"}, "ground_state": {"method": "r²SCAN", "program": "our DFT code", "energy_above_hull_meV_per_atom": 5, "magnetic_order": "none"}, "run_times": {"this_property": ["Our DFT code, r²SCAN single point with Bader charges (9 atoms, 576 k-points): 16 s on 16 vCPUs (AMD EPYC)."]}}